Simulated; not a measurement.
{"formula": "CsKZrS3", "space_group": "C2/c", "property": "point defect", "of": {"defect": "Cs on K's site"}, "method": {"name": "HSE06 supercell at one k-point, with the atoms held where r²SCAN+rVV10 left them after a search in PBEsol, and corrected for its size", "program": "VASP 6.6.1, with our DFT code for the band gap and the permittivities, and pydefect 0.10.1 for the correction"}, "notes": ["Charges from +4 to −2 were calculated, in a supercell of 48 atoms whose images lie 11.3 Å apart. There, at one mean-value k-point, away from Γ, VASP relaxed 22 defect structures with PBEsol, and then, with r²SCAN+rVV10, the best at each charge that the defect held. A relaxation stops, often at its first step in the second functional, once it is predicted to gain under 4 meV more in the first or 8 meV in the second, and that gain is counted. One that runs out of steps may have up to 50 meV left. The size correction (after Kumagai and Oba) uses a static permittivity of 7.5 to 14.9 by axis.", "An electron that might trap itself beside it wasn't sought. This Cs has no valence electron left to give once the defect's charge is 0, so at +2 the further holes are on the host's atoms. Only the nearest neighbours are listed, so longer bonds may be left out.", "The remaining notes are on the crystal's structure and ground state.", "The gap in r²SCAN+rVV10 is typically 20 to 30% too narrow, by our tests."], "caution": "Some of these results are doubtful; see the notes after them.", "values": {"host_band_gap_eV": 3.0, "stable_charges": [2, 0], "transition_levels": [{"charges": "+2/0", "above_valence_band_eV": 0.74, "below_conduction_band_eV": 2.26}]}, "structure": {"cell": {"a": 7.427, "b": 14.812, "c": 6.937, "beta": 102.75}, "sites": [["Cs", "4e", 0, 0.2561, 0.25], ["K", "4e", 0, 0.5879, 0.25], ["Zr", "4e", 0, 0.9522, 0.25], ["S", "4e", 0, 0.792, 0.25], ["S", "8f", 0.2179, 0.0408, 0.5029]], "relaxed_in": "r²SCAN+rVV10", "starting_structure": "a calculated one from the Alexandria database"}, "ground_state": {"method": "r²SCAN+rVV10", "program": "our DFT code", "energy_above_hull_meV_per_atom": 22, "magnetic_order": "none"}, "notes_on_the_results": {"notes": ["VASP then ran HSE06 on four of the defect's structures and on the perfect cell, with the atoms held. Those are the states that were stable in r²SCAN or might become so, and the hybrid hasn't tested any other charge. The valence-band top is the perfect cell's highest level, moved by r²SCAN's step from its k-point to the true top, and the gap of 3.0 eV is HSE06's by our DFT code.", "As the Fermi level rises through the gap, the defect's charge goes from +2 to 0. (+2/0) lies 0.74 eV above the valence-band top and 2.26 eV below the conduction-band bottom. It takes more than one electron at once (negative U), and there the charge +1 lies 0.41 eV higher. No negative state was found to be stable in the gap.", "Counting from the valence-band top, the study from r²SCAN+rVV10's energies, in the same gap, has (+2/0) at 0.62 eV.", "At a charge of 0, it has 5 S at 3.14 to 3.33 Å, where K had 5 S at 3.02 to 3.09 Å. At a charge of +2, it has 5 S at 3.33 to 3.39 Å and 1 Cs at 3.95 Å, where K had 5 S at 3.02 to 3.09 Å, and lies 0.5 Å off the site, and one S atom has moved 1.2 Å off its site, and two S have formed a bond of 2.10 Å.", "In the study in r²SCAN, but for the move of the valence-band top to HSE06's, the last hole at a charge of +2 is bound hardly more deeply, if at all, than one that traps itself in the perfect crystal, which gains 0.39 eV with its self-interaction avoided. So it may belong or pass to the host, and that charge may not be stable. HSE06 often makes so wide a gap too narrow, by a few tenths of an eV or, in the widest, by over 2 eV, so levels may lie further from one edge or both than is given, and one just inside the true gap may be missed."], "on_the_method": {"known_error": "This sort of defect wasn't checked systematically, but donors' levels deeper than 0.1 eV were 0.3 eV from measured ones on average, and anion vacancies' 0.5 eV."}}, "run_times": {"this_property": ["Our DFT code, r²SCAN single point, 2 runs (12 atoms): 10 s (24 k-points) and 27 s (120 k-points) on 4 vCPUs (Intel Xeon).", "Our DFT code, r²SCAN single point with band energies (12 atoms, 24 k-points, bands at 82 k-points): 7 s on 16 vCPUs (AMD EPYC).", "Our DFT code, r²SCAN single point with band energies, 2 runs (12 atoms): 17 s (60 k-points, bands at 4 k-points) and 24 s (24 k-points, bands at 40 k-points) on 4 vCPUs (Intel Xeon).", "Our DFT code, HSE06 single point with band energies (12 atoms, 24 k-points, bands at 2 k-points): 57 s on 16 vCPUs (AMD EPYC).", "Our DFT code, r²SCAN DFPT Γ-point phonons, permittivity and Born charges with their ground state (12 atoms, 45 k-points, further k-points of its own for the field's response): 44 s on 16 vCPUs (AMD EPYC).", "pydefect, finite-size charge corrections, 30 runs: 1 to 5 s each on 4 vCPUs (AMD EPYC), summing to 74 s.", "Its runs, timed or not, include those on the perfect crystal, and the semilocal search for the defect's structures."]}}